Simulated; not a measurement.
{"formula": "Li2CdI4", "space_group": "I-4", "property": "refractive index and optical absorption", "method": {"name": "r²SCAN+rVV10 by independent particles, moved to HSE06's gap, without excitons, local fields, phonons or spin–orbit coupling", "program": "dft", "known_error": "In our tests on 54 crystals with direct gaps over 1.2 eV, it missed the refractive index measured below the gap by 3% on average, while Abbe numbers were about a quarter too high, and absorption near the edge was often only half the measured."}, "notes": ["The onsets share the error of HSE06's gap. In our tests on 31 oxides and halides of Zn, Cd, Ga, In, Ge, Sn or Sb, HSE06's gap was nearly always narrower than the measured one, by 0.55 eV on average.", "The remaining notes are on the crystal's structure and ground state.", "The gap of a halide in r²SCAN+rVV10 is typically 25 to 35% too narrow, by our tests.", "With spin–orbit coupling a gap in r²SCAN+rVV10 is usually too narrow, so it needn't be nearer the real one than the gap without."], "caution": "Some of these results are doubtful; see the notes after them.", "structure": {"cell": {"a": 6.277, "c": 12.663}, "sites": [["Li", "2a", 0, 0, 0], ["Li", "2c", 0, 0.5, 0.25], ["Cd", "2b", 0, 0, 0.5], ["I", "8g", 0.2365, 0.2555, 0.8683]], "relaxed_in": "r²SCAN+rVV10", "starting_structure": "a calculated one from the Open Quantum Materials Database"}, "values": {"refractive_index_at_long_wavelengths": 1.94, "electronic_permittivity": 3.76, "refractive_index_at_589_nm": 2.0, "refractive_index_at_589_nm_by_polarisation": {"across c": 2.0, "along c": 2.01}, "birefringence_at_long_wavelengths": 0.008, "birefringence_at_589_nm": 0.01, "abbe_number": 20, "onset_of_direct_absorption_at_1_per_μm_eV": 3.99, "onset_above_band_gap_eV": 0.03, "onset_of_direct_absorption_at_10_per_μm_eV": 4.51, "direct_absorption_at_589_nm_per_μm": 0, "efficiency_of_an_ideal_solar_cell_0.5_μm_thick_by_direct_absorption_percent": 0.0}, "ground_state": {"method": "r²SCAN+rVV10", "program": "dft", "energy_above_hull_meV_per_atom": 18, "magnetic_order": "none"}, "notes_on_the_results": {"notes": ["Every transition is moved up by 0.56 eV, which makes the least direct gap 3.96 eV, as in HSE06. That is also its band gap.", "The transition across r²SCAN+rVV10's least direct gap, at Γ, is allowed: its Kane energy 2|p|²/m is 3.82 eV, as a mean over polarisations (5.7 across c and 0.00 along c). That is summed over the 2 transitions within about 0.03 eV of the lowest. Another strong transition lies only 0.07 eV higher, and isn't counted.", "The polarisations' onsets lie close together: their spread, from where one reaches 1 per μm to where all do, is 0.06 eV.", "Up to 11 eV, the mean ε₂, smoothed by 0.1 eV, has peaks of 3.7 at 5.3 eV, 7.7 at 7.4 eV and 7.6 at 8.5 eV.", "Spin–orbit coupling, which is left out, narrows the least direct gap by 0.35 eV, and may move the onsets by as much."]}, "run_times": {"this_property": ["HSE06 single point with band energies (7 atoms, 3×3×3 k-mesh, bands at 6 k-points): 25 s on 16 vCPUs (Intel Xeon).", "r²SCAN+rVV10 single point with independent-particle optics (7 atoms, 75 k-points, 90 bands, k·p interpolation between the k-points): 31 s on 4 vCPUs (AMD EPYC).", "r²SCAN+rVV10 single point with independent-particle optics (7 atoms, 75 k-points, 1 k-point for the optics, 18 empty bands): 30 s on 4 vCPUs (AMD EPYC).", "Together these used 11 vCPU-minutes."]}}